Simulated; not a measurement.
{"property": "core-level binding energies and their shifts (XPS)", "surface": "hydroxylated monoclinic HfO₂(-111), with 2.3 terminal OH and 2.3 bridging OH per nm²", "species": "What this step leaves on the surface.", "step": "First ligand exchange, on hydroxylated monoclinic HfO₂(-111), with 2.3 terminal OH and 2.3 bridging OH per nm²: Si₂Cl₆ binds at O–H and loses Cl as HCl", "equation": "O–H* + Si₂Cl₆ → O–Si(SiCl₃)Cl₂* + HCl", "notation": "A star marks what is bound to the surface. SiCl₃ is trichlorosilyl.", "molecules": ["Si₂Cl₆, hexachlorodisilane (HCDS)", "HCl, hydrogen chloride"], "structure_from": "r²SCAN+rVV10 in our DFT code relaxed it, after a search with a learned potential. Nothing here shows that the step occurs, and the product may have lower forms.", "series": ["Core levels after a step on several surfaces: Si₂Cl₆ binds at X–H and loses Cl as HCl, changing the surface", "Core levels after a step on hydroxylated monoclinic HfO₂(-111), with 2.3 terminal OH and 2.3 bridging OH per nm²: a precursor of Si binds at O–H and loses Cl as HCl, changing the rest of the precursor", "Core levels after a step on hydroxylated monoclinic HfO₂(-111), with 2.3 terminal OH and 2.3 bridging OH per nm²: Si₂Cl₆ loses one Cl after another, the first as it arrives from the gas, changing the number of ligands already lost"], "slab": "The slab was cut from the bulk crystal, with 3 trilayers, of which the lowest is held. Water was split on it, at places that were sought with the learned potential PET-MAD and ranked in r²SCAN+rVV10. Its back has the same ending, which is held too. Here its cell has 78 O, 36 Hf, 11 H, 2 Si and 5 Cl in all, on 1.31 nm², which makes 0.76 of the added species per nm². A terminal OH can lean over to bridge two Hf at almost no change of energy, so an adsorbate can move it. On the like face of ZrO₂ every OH is bridging.", "definition": "A binding energy is the energy that takes one electron out of that atom's core shell, with the other electrons relaxed and the nuclei held, as in the main line of an X-ray photoelectron spectrum (XPS). It counts from the clean face's vacuum level, with the substrate's own lines held where they are on the clean face, as spectra are aligned in practice. A measured spectrum counts from the sample's Fermi level, and so lies several eV lower, so it's the distances between the lines here, the substrate's included, that compare with one. A shift is this line less the other, so that a positive one is a higher binding energy. Its initial-state part is the change in the depth of the shell's Kohn–Sham level without a hole, and its final-state part is the rest, which is negative where the hole is better screened. Satellites, multiplets and vibrations are left out.", "method": "Plane-wave PAW DFT in VASP 6.6.1, in r²SCAN, HSE06 and PBEsol, all on that one structure, with a cutoff of 450 eV, real-space projectors, Gaussian smearing of 0.05 eV, the Γ point, and the Coulomb kernel cut off across the vacuum. The PAW files are O, Hf_sv_GW, H, Si_GW and Cl_GW. Each energy is the difference of two self-consistent total energies, with and without the hole (ΔSCF). The hole is spherical and has no spin, and the rest of the core is frozen. The runs have no spin. The electron leaves the slab. Our own classical correction turns the thin slab, with a hole in every cell, into a thick solid with one hole. It treats the hole as a charge in a layered dielectric (after Komsa and Pasquarello, Phys. Rev. Lett. 110, 095505, 2013), whose permittivity is the slab's own answer to a field in r²SCAN. With a hole the bands' fillings are held, with few or no empty bands, so VASP's warnings of too few bands and of their order are expected. The energy is minimised until a step gains under 3 meV, or for at most 16 steps (twice, if those still gain over 30), in PBEsol from the ground state's orbitals, and then in each other functional from the last one's. That aims at the state which grows out of the ground state, though where the hole pulls an empty level down, electrons can drift into it. Charges are Bader's, from critic2, and count the hole's own. They're only a rough guide to a shift, since a hole makes its atom's basin swell, and the border between two atoms of one element moves easily. So a species' gain of Bader electrons overstates what the hole draws from the slab, most of all where its atom is bonded to the surface. A bond here is a distance within about 0.4 Å of the sum of two covalent radii. For H that is 0.3 Å, so a line's fragment may be named without an H that bridges to the surface.", "scale": "The calculation gives only differences, so each functional is made to match one measured line of each element, which no shift depends on: Si 2p3/2 at 107.1 eV in SiH4 gas (our estimate from the 107.3 eV that Ozaki et al., 2016 give for Si 2p, which we take for the doublet's centre); Cl 2p3/2 at 207.39 eV in HCl gas (as given by Beach, 1985); Hf 4f7/2 at 14.2 eV from the Fermi level in hafnium (as given by the X-Ray Data Booklet), with HSE06 made to match r²SCAN on HfCl4 gas instead; O 1s at 539.9 eV in H2O gas (as given by Ozaki et al., 2016). ", "known_errors": "Our lab check was on OH, water and small molecules on oxides, half of them on TiO₂. r²SCAN missed 14 measured shifts between two lines of one element in one sample by 0.30 eV on average, or 11% of their mean size (HSE06 by 0.31 eV and PBEsol by 0.29 eV), and by 1.1 at most, and had the right sign in 14 of the 14 of 0.2 eV or more. It missed 4 distances between lines of unlike elements by 0.34 eV on average, or 0.16% (HSE06 by 0.26 eV and PBEsol by 0.53 eV), and by 0.5 at most. That met our own marks. It had no case like this one, with such a species on this sort of substrate, so these values' errors may be larger. A transition metal's own line in a compound is less sure: r²SCAN missed 6 measured shifts of Ti, Cr, Fe and Co between gases by 0.45 eV on average, or 18% (HSE06 by 0.30 eV). The scale of Hf is set in a metallic crystal, and carries over to other materials less well. On such scales r²SCAN's binding energies of gases were off from measurements by -0.1 to +0.1 eV for Sn, -1.2 to -0.3 eV for Ti, -1.1 to -0.3 eV for Cr, +0.3 to +0.4 eV for Fe and +0.2 to +0.9 eV for Co (at most 0.3%), and no other element was tested. A distance between such a line and another element's has that error too, and shifts between like compounds should be surer. On the molecules by which we chose the PAW files, r²SCAN's shifts differed on average from those of all-electron PySCF, whose whole core relaxes, by 0.18 eV for Si (7%; 6 molecules; 0.11 eV in the final-state part alone), 0.09 eV for Cl (3%; 7 molecules; 0.03 eV in the final-state part alone), 0.04 eV for Hf (2%; 3 molecules; 0.25 eV in the final-state part alone) and 0.03 eV for O (2%; 8 molecules; 0.05 eV in the final-state part alone). In tests on a few insulators and semiconductors, a line moved by 0.03 eV on average and 0.16 at most with the holes twice as far apart, at the same coverage (21 holes, in PBEsol); by 0.03 eV on average and 0.10 at most with a thicker slab (9 holes, in PBEsol); by 0.01 eV on average and 0.08 at most with a finer k-mesh (15 holes, in PBEsol); by 0.03 eV on average and 0.13 at most with a cutoff of 600 eV and exact projectors (9 holes, in r²SCAN). Between our thin slabs of one compound, the distance of the substrate's own lines from each other varies by up to about 0.4 eV (0.7 in SrTiO₃). No shift of a surface species from a free molecule was checked against measurements, and such a one also has the error of the face's vacuum level. The lines are for this coverage, and include the field of the species in the other cells. In three PBEsol tests outside metals, a quarter of the coverage moved a line by 0.14 to 0.37 eV, or 14 to 27% of the species' change to the vacuum level. A line also depends on its structure: bonds 0.02 Å shorter moved one molecule's Hf 4f by 0.22 eV.", "substrate": {"about": "Its own lines are of a hole on one atom near the clean slab's middle, which is only 5 Å under its outermost atoms, moved by their initial-state shifts to the mean of that element's atoms there.", "binding_energy_eV": {"Hf 4f7/2": {"r²SCAN": 21.33, "HSE06": 21.31, "PBEsol": 20.97}, "O 1s": {"r²SCAN": 535.2, "HSE06": 535.2, "PBEsol": 535.35}}, "standard_deviation_of_those_atoms'_levels_in_r²SCAN_eV": {"Hf": 0.05, "O": 0.21}, "electronic_permittivity_in_the_slab's_middle_in_r²SCAN": 4.5, "change_of_the_vacuum_level_from_the_clean_face's_in_r²SCAN_eV": 0.94}, "lines": [{"line": "Si 2p3/2", "atom": "Si1", "which_is": "Si in Cl5Si2, bonded to 2 Cl and Si, and to 2 O of the surface", "atoms_like_it_with_itself": 1, "bond_lengths_ang": {"Cl": [2.22, 2.24], "Si": [2.35], "surface O": [1.64, 1.76]}, "height_over_the_clean_face's_outermost_heavy_atom_ang": 0.6, "binding_energy_eV": {"r²SCAN": 106.85, "HSE06": 106.99, "PBEsol": 106.69}, "shifts": [{"from": "free Si2Cl6's Si bonded to 3 Cl and Si", "eV": {"r²SCAN": -2.34, "HSE06": -2.31, "PBEsol": -2.36}, "initial-state_part_in_r²SCAN_eV": -1.21, "final-state_part_in_r²SCAN_eV": -1.13}], "in_r²SCAN": {"bader_charge_without_and_with_the_hole_e": [2.54, 1.75], "species'_gain_of_bader_electrons_with_the_hole": 0.44, "correction_for_the_hole's_images_already_included_eV": 2.75}}, {"line": "Cl 2p3/2", "atom": "Cl2", "which_is": "Cl in Cl5Si2, bonded to Si, and to Hf of the surface", "atoms_like_it_with_itself": 2, "bond_lengths_ang": {"Si": [2.22], "surface Hf": [2.7]}, "height_over_the_clean_face's_outermost_heavy_atom_ang": 0.8, "binding_energy_eV": {"r²SCAN": 204.04, "HSE06": 204.05, "PBEsol": 204.02}, "shifts": [{"from": "free Si2Cl6's Cl bonded to Si", "eV": {"r²SCAN": -2.41, "HSE06": -2.42, "PBEsol": -2.4}, "initial-state_part_in_r²SCAN_eV": -0.94, "final-state_part_in_r²SCAN_eV": -1.47}], "in_r²SCAN": {"bader_charge_without_and_with_the_hole_e": [-0.72, -0.02], "species'_gain_of_bader_electrons_with_the_hole": 0.19, "range_of_the_like_atoms'_initial-state_shifts_from_this_one_eV": [0.0, 0.2], "correction_for_the_hole's_images_already_included_eV": 2.73}}, {"line": "Si 2p3/2", "atom": "Si3", "which_is": "Si in Cl5Si2, bonded to 3 Cl and Si", "atoms_like_it_with_itself": 1, "bond_lengths_ang": {"Cl": [2.05, 2.05, 2.06], "Si": [2.35]}, "height_over_the_clean_face's_outermost_heavy_atom_ang": 2.8, "binding_energy_eV": {"r²SCAN": 106.78, "HSE06": 106.9, "PBEsol": 106.69}, "shifts": [{"from": "free Si2Cl6's Si bonded to 3 Cl and Si", "eV": {"r²SCAN": -2.4, "HSE06": -2.4, "PBEsol": -2.36}, "initial-state_part_in_r²SCAN_eV": -1.47, "final-state_part_in_r²SCAN_eV": -0.93}], "in_r²SCAN": {"bader_charge_without_and_with_the_hole_e": [1.95, 1.37], "species'_gain_of_bader_electrons_with_the_hole": 0.16, "correction_for_the_hole's_images_already_included_eV": 3.0}}, {"line": "Cl 2p3/2", "atom": "Cl4", "which_is": "Cl in Cl5Si2, bonded to Si", "atoms_like_it_with_itself": 3, "bond_lengths_ang": {"Si": [2.05]}, "height_over_the_clean_face's_outermost_heavy_atom_ang": 4.2, "binding_energy_eV": {"r²SCAN": 204.33, "HSE06": 204.34, "PBEsol": 204.31}, "shifts": [{"from": "free Si2Cl6's Cl bonded to Si", "eV": {"r²SCAN": -2.12, "HSE06": -2.13, "PBEsol": -2.11}, "initial-state_part_in_r²SCAN_eV": -1.29, "final-state_part_in_r²SCAN_eV": -0.83}], "in_r²SCAN": {"bader_charge_without_and_with_the_hole_e": [-0.74, 0.02], "species'_gain_of_bader_electrons_with_the_hole": 0.14, "correction_for_the_hole's_images_already_included_eV": 3.12}}, {"line": "Hf 4f7/2", "atom": "Hf5", "which_is": "surface Hf bonded to 6 O, and to Cl of the species", "atoms_like_it_with_itself": 2, "bond_lengths_ang": {"O": [2.02, 2.06, 2.09, 2.11, 2.24, 2.32], "species Cl": [2.7]}, "height_over_the_clean_face's_outermost_heavy_atom_ang": -1.9, "doubt": "Its energy was slow to settle, probably as electrons drifted into a level that the hole pulls down. So every functional's value may include some or all of that transfer, and a measured line may be split, or lie higher. ", "binding_energy_eV": {"r²SCAN": 21.51, "HSE06": 21.5, "PBEsol": 21.13}, "shifts": [{"from": "the substrate's own line", "eV": {"r²SCAN": 0.18, "HSE06": 0.2, "PBEsol": 0.16}, "initial-state_part_in_r²SCAN_eV": 0.17, "final-state_part_in_r²SCAN_eV": 0.01}], "in_r²SCAN": {"bader_charge_without_and_with_the_hole_e": [2.63, 2.76], "correction_for_the_hole's_images_already_included_eV": 2.44}}, {"line": "O 1s", "atom": "O6", "which_is": "surface O bonded to 3 Hf, and to Si of the species", "atoms_like_it_with_itself": 1, "bond_lengths_ang": {"Hf": [2.29, 2.32, 2.35], "species Si": [1.76]}, "height_over_the_clean_face's_outermost_heavy_atom_ang": -1.1, "binding_energy_eV": {"r²SCAN": 535.83, "HSE06": 535.84, "PBEsol": 535.9}, "shifts": [{"from": "the substrate's own line", "eV": {"r²SCAN": 0.62, "HSE06": 0.64, "PBEsol": 0.55}, "initial-state_part_in_r²SCAN_eV": 0.33, "final-state_part_in_r²SCAN_eV": 0.29}], "in_r²SCAN": {"bader_charge_without_and_with_the_hole_e": [-1.5, -0.91], "correction_for_the_hole's_images_already_included_eV": 2.54}}, {"line": "O 1s", "atom": "O7", "which_is": "surface O bonded to Hf, and to Si of the species", "atoms_like_it_with_itself": 1, "bond_lengths_ang": {"Hf": [2.05], "species Si": [1.64]}, "hydrogen_bonds": ["accepted from O, 1.93 Å from the H"], "height_over_the_clean_face's_outermost_heavy_atom_ang": 0.0, "binding_energy_eV": {"r²SCAN": 535.22, "HSE06": 535.2, "PBEsol": 535.32}, "shifts": [{"from": "the substrate's own line", "eV": {"r²SCAN": 0.02, "HSE06": 0.01, "PBEsol": -0.03}, "initial-state_part_in_r²SCAN_eV": -0.38, "final-state_part_in_r²SCAN_eV": 0.4}], "in_r²SCAN": {"bader_charge_without_and_with_the_hole_e": [-1.46, -0.86], "correction_for_the_hole's_images_already_included_eV": 2.63}}], "agreement_of_the_functionals": {"shifts_whose_sign_they_agree_on": 6, "shifts_whose_sign_they_disagree_on": 0, "other_shifts_within_0.1_eV_of_zero_in_one_or_more": 1, "their_mean_span": "0.04 eV, or 3% of the shifts' mean size"}, "clean_face's_top_atoms'_binding_energies_in_r²SCAN_eV": ["O bonded to H and Hf, 0.0 Å deep: 535.96", "Hf bonded to 7 O, 1.9 Å deep: 21.28", "Hf bonded to 7 O, 2.2 Å deep: 21.59", "O bonded to H and 2 Hf, 0.6 Å deep: 536.22", "O bonded to 3 Hf, 1.3 Å deep: 534.75", "O bonded to 3 Hf, 1.2 Å deep: 535.15", "Hf bonded to 6 O, 1.9 Å deep: 21.52", "O bonded to 4 Hf, 2.8 Å deep: 535.51", "O bonded to 3 Hf, 2.0 Å deep: 534.75", "O bonded to 3 Hf, 1.7 Å deep: 535.11", "O bonded to 3 Hf, 3.2 Å deep: 535.19"], "structure": {"about": "In Å, with z along the outward normal. The atoms with lines are numbered, and the rest of the species and the slab's nearest atoms follow.", "cell_ang": [[11.87, 0.0, 0.0], [-4.945, 11.033, 0.0], [0.0, 0.0, 25.0]], "atoms": ["Si1 0.00 0.00 0.00", "Cl2 1.28 -1.79 0.26", "Si3 -0.69 -0.18 2.24", "Cl4 0.81 -0.22 3.62", "Hf5 1.10 -1.99 -2.43", "O6 0.63 0.13 -1.63", "O7 -1.53 -0.06 -0.58", "Cl -1.95 1.37 2.72", "Cl -1.78 -1.92 2.41", "Cl 0.83 2.05 0.38", "H -2.48 -1.74 -0.72", "O 1.13 -2.13 -4.44", "Hf -1.50 0.52 -2.54", "O 2.18 -3.75 -2.56", "O 3.09 -1.36 -2.34", "O -0.18 -3.54 -1.77", "O -0.93 -1.43 -3.17", "Hf 1.61 2.14 -2.15", "O -0.19 2.05 -3.32", "O -3.44 -0.03 -2.54", "O -3.00 -2.41 -1.21", "O 2.50 1.06 -3.66", "O 0.51 4.01 -1.80", "O 3.34 1.29 -1.23", "O -2.54 2.35 -2.32", "H 3.84 2.00 -0.75", "Hf 4.18 -3.18 -2.50", "Hf 0.92 -5.36 -2.26", "Hf -1.95 -3.44 -2.80", "O 3.90 -3.81 -0.59", "Hf -0.64 -1.33 -5.29"]}, "run_times": ["the ground state of a slab in VASP, in PBEsol and then r²SCAN and then HSE06, with its answer to a field (132 atoms): 6,210 s on 16 vCPUs (AMD EPYC).", "a core hole of a slab in VASP, in PBEsol and then r²SCAN and then HSE06, 7 runs (132 atoms): 1,969 to 14,511 s each on 16 vCPUs (AMD EPYC, Intel Xeon)."]}